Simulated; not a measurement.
{"formula": "La5YMg2", "space_group": "I4/mmm", "property": "relaxed structure and formation energy", "method": {"name": "r²SCAN", "program": "dft", "known_error": "On alloys and other crystals with few anions or none in our tests, it missed measured formation enthalpies by 0.05 eV per atom and volumes by 1.5% on average. Its competing phases and elements may have used any of our builds. Put on one zero, their energies agreed within 0.13 meV per atom in nine of ten, but about one magnetic run in fifty ended in another state."}, "notes": ["The hull is built from a list of measured and predicted phases of these elements, in the same method. Most of those were relaxed by a learned potential and then loosely by DFT, which in a few left the potential's cell as it was.", "In our tests the cohesive energies of 22 transition metals missed by 0.4 eV per atom on average, and a compound carries its elements' errors in proportion.", "The states at the Fermi level are averaged over about 0.1 eV.", "A label such as La1 counts that element's sites, in the structure's order.", "The formation energy is relative to double hcp La, hcp Y (ferromagnetic in r²SCAN, unlike the real metal; the moments lower that metal by about 40 meV per Y atom) and hcp Mg.", "Our list of phases has no other structure of this formula, so none was compared."], "caution": "Some of these results are doubtful; see the notes after them.", "values": {"formation_energy_eV_per_atom": 0.014, "energy_above_hull_meV_per_atom": 86, "cohesive_energy_eV_per_atom": 3.39, "band_gap_eV": 0.0, "states_at_fermi_level_per_eV_per_atom": 1.22, "unenhanced_sommerfeld_coefficient_mJ_per_K2_per_mol_of_atoms": 2.88, "density_g_per_cm3": 5.1, "volume_Å3_per_atom": 33.85, "magnetic_order": "none", "dimensions_of_bonding": 3, "is_polar": false, "nearest_neighbours_Å": {"La–La": 3.53, "La–Mg": 3.53, "La–Y": 3.53}, "neighbours": {"La1": "8 La at 3.53 Å, 2 Y at 3.97 Å and 4 Mg at 4.13 Å", "La2": "8 La (2 at 3.53, 2 at 3.97 and 4 at 4.13 Å), 2 Y at 3.53 Å and 4 Mg at 3.53 Å", "Y": "10 La (8 at 3.53 and 2 at 3.97 Å) and 4 Mg at 4.13 Å", "Mg": "10 La (8 at 3.53 and 2 at 4.13 Å), 2 Mg at 3.97 Å and 2 Y at 4.13 Å"}, "lowest_mixture_of_other_formulas": [{"formula": "La4Mg", "space_group": "I4/mmm", "share_of_atoms": 0.625, "formation_energy_eV_per_atom": -0.065, "structure_is_from": "the Materials Project"}, {"formula": "LaMg", "space_group": "Pm-3m", "share_of_atoms": 0.25, "formation_energy_eV_per_atom": -0.125, "structure_is_from": "the Materials Project"}, {"formula": "Y", "share_of_atoms": 0.125}], "energy_above_that_mixture_meV_per_atom": 86}, "structure": {"cell": {"a": 8.264, "c": 7.93}, "sites": [["La", "2a", 0, 0, 0], ["La", "8f", 0.25, 0.25, 0.25], ["Y", "2b", 0, 0, 0.5], ["Mg", "4c", 0, 0.5, 0]], "relaxed_in": "r²SCAN", "before_relaxation": {"source": "a calculated one from the Alexandria database", "space_group": "I4/mmm", "cell": {"a": 8.325, "c": 7.733}, "sites": [["La", "2a", 0, 0, 0], ["La", "8f", 0.25, 0.25, 0.25], ["Y", "2b", 0, 0, 0.5], ["Mg", "4c", 0, 0.5, 0]]}}, "notes_on_the_results": {"notes": ["DFT reaches this structure both by itself and after a learned potential has taken the relaxation's first steps. No distortion of lower symmetry was looked for, except any that an order of spins or orbitals brings, so the crystal may be unstable against one.", "In a separate calculation of its elastic constants at 0 K, a strain lowered the structure's energy, so it came out mechanically unstable. These values are for it undistorted.", "No lower state came from starting with parallel or opposed spins."]}, "run_times": {"relaxation_and_ground_state": ["The learned potential PET-MAD, first guess at the structure, which DFT may not use (8 atoms): 11 s on 4 vCPUs (AMD EPYC).", "r²SCAN single point, 20 runs: from 8 s (8 atoms, 5×5×5 k-mesh, light settings) to 81 s (16 atoms, 54 k-points, spin-polarised, light settings) on 4 vCPUs (AMD EPYC), summing to 7.7 min.", "r²SCAN single point, 2 runs (16 atoms, spin-polarised): 39 s (180 k-points) and 49 s (108 k-points, light settings) on 16 vCPUs (AMD EPYC).", "r²SCAN relaxation, 3 runs (8 atoms, 192 k-points): from 8 s (2 steps) to 24 s (spin-polarised, 7 steps) on 16 vCPUs (AMD EPYC), summing to 55 s.", "r²SCAN relaxation, 2 runs (8 atoms, 4×4×4 k-mesh, spin-polarised, 4 steps): 34 to 37 s each on 4 vCPUs (AMD EPYC).", "r²SCAN single point with band energies (8 atoms, 192 k-points, bands at 84 k-points): 25 s on 4 vCPUs (AMD EPYC).", "Together these used 76 vCPU-minutes."]}}